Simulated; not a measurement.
{"formula": "Sr(NH2)2", "space_group": "I4_1/amd", "property": "electric field gradients and quadrupole couplings", "method": {"name": "r²SCAN", "program": "dft", "known_error": "In our tests on 74 crystals, 83 quadrupole couplings of various elements lay typically 10% from the measured ones, and within 25% four times in five, though small ones can be far off."}, "notes": ["The gradients are for atoms at rest. Vzz is the tensor's principal value of largest size. A coupling is the size of eQVzz/h, for the isotope's tabulated quadrupole moment Q (Stone, IAEA, INDC(NDS)-0833, 2021).", "Our tests had no ²H, and no ¹⁴N in a molecule. Where water or a CH₃, NH₃ or NH₄ group turns, a measured coupling is an average, and can be far smaller.", "The remaining notes are on the crystal's structure and ground state.", "The gap in r²SCAN is typically 20 to 30% too narrow, by our tests."], "values": {"sites": {"Sr": {"Vzz_1e21_V_per_m2": -3.96, "asymmetry": 0.0, "isotope": "87Sr", "quadrupole_coupling_size_MHz": 29.2, "highest_NQR_line_MHz": 4.86}, "N": {"Vzz_1e21_V_per_m2": -7.75, "asymmetry": 0.8, "Vzz_axis": "at right angles to c", "isotope": "14N", "quadrupole_coupling_size_MHz": 3.83, "highest_NQR_line_MHz": 3.63}, "H": {"Vzz_1e21_V_per_m2": 3.8, "asymmetry": 0.09, "isotope": "2H", "quadrupole_coupling_size_MHz": 0.262, "highest_NQR_line_MHz": 0.203}}}, "structure": {"origin_choice": 2, "cell": {"a": 5.454, "c": 11.074}, "sites": [["Sr", "4a", 0, 0.75, 0.125], ["N", "8e", 0, 0.25, 0.1113], ["H", "16h", 0, 0.1028, 0.5815]], "relaxed_in": "r²SCAN", "starting_structure": "a measured one, of the deuterated compound, from the Crystallography Open Database"}, "ground_state": {"method": "r²SCAN", "program": "dft", "energy_above_hull_meV_per_atom": 0, "magnetic_order": "none"}, "notes_on_the_results": {"notes": ["By Löwdin's projections, N's p orbital along the axis of Vzz holds 1.73 electrons, and the two across it 1.35 each on average. These counts move charge from anions to cations, so they compare only between sites with like neighbours, and to about 0.03 electron. In our tests such counts followed large changes of a gradient, but not always those of about 10%."]}, "run_times": {"this_property": ["r²SCAN single point with electric field gradients (14 atoms, 245 k-points): 4 s on 4 vCPUs (AMD EPYC).", "r²SCAN single point (14 atoms, 245 k-points): 6 s on 4 vCPUs (AMD EPYC).", "Together these used 40 vCPU-seconds."]}}